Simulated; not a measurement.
{"formula": "LiCoAsO4", "space_group": "Pnma", "property": "magnetic ground state among collinear orders", "method": {"name": "r²SCAN+U (U = 2.3 eV on Co)", "program": "dft", "known_error": "On oxides and halides with a U in our tests, it told rightly whether a magnet has a net moment or is an antiferromagnet in 158 of 184, missed measured ordered moments by 0.3 μB on average, and gave an order to 10 of 11 that really have none. Its competing phases and elements may have used one too. Put on one zero, their energies agreed within 0.13 meV per atom in nine of ten, but about one magnetic run in fifty ended in another state."}, "notes": ["The moments are spins alone, and a site's is that within a sphere whose radius is about 0.4 of its atom's shortest bond.", "In our tests on oxides, the gap in r²SCAN with a U missed measured ones by 0.5 eV on average, and was about as often too wide as too narrow."], "caution": "Some of these results are doubtful; see the notes after them.", "structure": {"cell": {"a": 10.439, "b": 5.99, "c": 4.89}, "sites": [["Li", "4a", 0, 0, 0], ["Co", "4c", 0.2224, 0.25, 0.4888], ["As", "4c", 0.4053, 0.25, 0.932], ["O", "4c", 0.0534, 0.25, 0.71], ["O", "4c", 0.4044, 0.25, 0.2741], ["O", "8d", 0.1701, 0.5312, 0.2752]], "relaxed_in": "r²SCAN+U (U = 2.3 eV on Co)", "starting_structure": "a calculated one from the Materials Project"}, "values": {"magnetic_order": "antiferromagnetic", "kind_of_order_is_decided_in_this_method": true, "net_moment_μB_per_formula_unit": 0.0, "site_moments_μB": {"Co": [2.61, -2.61]}, "list_of_orders": [{"order": "the ground state's order (spins opposed in all of the Co–Co pairs at 3.91 Å, none at 4.89 Å and all at 5.53 Å)", "energy_meV_per_magnetic_atom": -12.8}, {"order": "spins opposed in all of the Co–Co pairs at 3.91 Å, none at 4.89 Å and none at 5.53 Å", "energy_meV_per_magnetic_atom": -9.7}, {"order": "spins opposed in half of the Co–Co pairs at 3.91 Å, none at 4.89 Å and half at 5.53 Å", "energy_meV_per_magnetic_atom": -8.5}, {"order": "spins opposed in half of the Co–Co pairs at 3.91 Å, all at 4.89 Å and half at 5.53 Å", "energy_meV_per_magnetic_atom": -8.4}, {"order": "parallel spins", "energy_meV_per_magnetic_atom": 0}]}, "ground_state": {"method": "r²SCAN+U", "program": "dft", "energy_above_hull_meV_per_atom": 6}, "notes_on_the_results": {"notes": ["By their coarse meshes of k-points, the list's energies can be several meV off.", "Spins are opposed in all of the Co–Co pairs at 3.91 Å and in none at 4.89 Å. The spins form alternating (010) layers, 3.0 Å apart.", "This is the lowest state found from 14 collinear starts. The list's distances and energies, per Co, are from rougher runs with fewer k-points, on the structure relaxed from parallel spins. With the full k-points, and relaxed only where that promised a gain, this state lies 12.7 meV per Co below parallel spins. Relaxing this order promised next to no gain, so its structure is the one to which the parallel start relaxed. The list leaves out further states, from −7.3 up.", "The electrons with a U may settle in several states, and this is the lowest that a search found in this cell."]}}